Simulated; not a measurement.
{"material": "amorphous SiO₂/largely crystalline HfO₂ with an oxide layer of 75% Nb and 25% Mo", "family": "dipole layers between amorphous silica and largely crystalline hafnia", "design": {"dopant": "Mo", "codopant": "Nb", "share": 75}, "added_cations_1e14_per_cm2": {"Mo": 1.81, "Nb": 5.44}, "method": "Learned potentials made this structure. NEP89 quenched the two films, and PET-MAD relaxed them, and then, with every mass set to 25 u, melted the middle of the stack at 5000 K, held it at 3200 K for 4.5 ps, cooled it to 1400 K in 9 ps and then to 100 K, and relaxed it. r²SCAN at 500 eV (PAW, Γ point, dipole correction) then relaxed it for up to 12 steps, towards 0.12 eV/Å. Atoms tagged 0 stayed where the potentials put them, and those tagged 2 moved as one body. The undoped stacks' and crystalline oxides' values were calculated beforehand in the DFT code, with the same PAW files. A threshold shift is the vacuum step of a blank, which is the same stack with a layer of HfO₂, less this stack's.", "check_against_measurements": "This method missed its check: for six elements, differences between mean shifts were 0.32 V off, where 0.25 was allowed and predicting no change gives 0.44. That supports a large change's direction, and not its size. The other quantities are unchecked. No measured shift was compared for Mo. No measured shift was compared for Nb.", "limits": "There is no silicon channel, gate metal or fixed charge, and the layer was put at the interface by hand. The potentials have no explicit long-range electrostatics. PET-MAD's energies favour large dipoles more than r²SCAN's do, so it probably exaggerates differences between layers. The slab's free faces can set its gap. The melt's height is fixed by an assumed volume for each oxide, which the added thickness mostly repeats.", "note": "This is one small glass. Its step scatters from glass to glass by 0.6 to 1.2 V, depending on the layer, so only the mean of many is a prediction. A state's shares are as the DFT code divides it among the atoms, and another division would give other shares.", "zero_of_the_shifts": "The blank only adds HfO₂ to HfO₂, which should shift nothing, yet its vacuum step lies 0.26 ± 0.05 V from that of the stack with no layer, for an unknown cause. So the zero of these shifts is unsure by about that much, and those from the blank were mostly more negative than the measured ones. This layer's mean shift is negative from the blank and positive from the stack with no layer, so the calculation doesn't show which way it moves a threshold.", "threshold_shift_of_all_cells_V": {"mean": -0.178, "standard_error": 0.065, "cells": 124, "mean_from_the_stack_with_no_layer": 0.084}, "r2SCAN": {"vacuum_step_hafnia_less_silica_eV": -1.187, "slab_gap_eV": 2.518, "highest_filled_state_shares": {"O": 0.95, "Si": 0.0, "Hf": 0.05, "Nb": 0.0, "Mo": 0.0}, "lowest_empty_state_shares": {"O": 0.39, "Si": 0.01, "Hf": 0.01, "Nb": 0.03, "Mo": 0.56}, "threshold_shift_V": -0.178, "largest_force_left_eV_per_angstrom": 1.865, "dopants": {"Mo": {"effective_coordination_number": 4.16, "oxygen_bond_angstrom": 1.802, "share_of_its_oxygens_on_Si": 0.33, "share_of_its_oxygens_on_Hf": 0.11}, "Nb": {"effective_coordination_number": 4.8, "oxygen_bond_angstrom": 1.923, "share_of_its_oxygens_on_Si": 0.12, "share_of_its_oxygens_on_Hf": 0.62}}, "Si_O_Si_bridges": 45, "oxygens_on_one_Si": 6, "O_O_bonds": 0}, "structure_from_the_learned_potentials": {"cell_angstrom": [10.5, 10.5, 30.0], "elements": "O O O O O Si Si O Si Si Si Si O O O O O O Si O O O Si O Si Si O Si Si O O O O O O Si O O O O Si O O O O Si Si Si O O O Si Si Si O O O O O O O Si O O O Si O O Si Si O O Hf O O O Hf Hf O O O O Hf O O Hf O O Hf O Hf O O O Hf O O O O O Hf Hf O O O O O O O Hf O O O O O O O Hf Hf Hf Hf O O O O O Hf O O Hf Hf O O Hf Hf O O Hf Hf O Hf Hf O O O O O O O O O O Nb Nb Mo O O O Nb O O Nb Nb O O O O O O O Mo Nb O", "tags": "00011101110100101100001110110011101000110001010010101100001001111000111112211211212111211122221112222112222221121112112221112222221211211211122111111111111111111111111111111", "positions_angstrom": [[0.65, 7.372, 8.627], [7.923, 1.244, 8.856], [8.606, 9.774, 5.843], [2.2, 2.93, 13.244], [3.26, 9.912, 10.551], [8.13, 6.564, 9.911], [7.054, 9.508, 6.286], [6.948, 6.187, 10.938], [8.058, 2.856, 9.255], [6.103, 4.781, 10.881], [3.577, 5.791, 7.218], [1.336, 9.407, 14.208], [9.646, 9.429, 8.151], [1.666, 3.479, 5.291], [8.918, 7.955, 10.129], [0.365, 2.667, 7.389], [0.236, 4.264, 12.173], [2.874, 6.85, 11.05], [6.63, 6.561, 7.021], [2.725, 1.775, 6.912], [2.504, 6.864, 6.619], [7.392, 6.573, 8.466], [2.389, 1.45, 12.631], [1.467, 1.188, 11.322], [6.977, 4.814, 13.462], [6.426, 0.661, 8.593], [5.552, 0.559, 9.955], [9.364, 4.271, 11.372], [10.016, 9.482, 6.582], [9.395, 3.806, 5.518], [9.209, 2.949, 10.412], [9.268, 5.445, 10.24], [5.512, 9.85, 12.291], [0.58, 0.2, 6.4], [5.133, 0.56, 15.172], [1.262, 1.297, 7.402], [8.175, 3.65, 7.831], [7.003, 2.709, 5.592], [6.789, 3.575, 10.027], [4.779, 5.186, 10.133], [0.353, 3.848, 6.242], [1.536, 0.612, 8.831], [5.041, 6.431, 7.31], [3.947, 1.322, 12.139], [3.737, 4.37, 6.472], [2.803, 7.052, 12.676], [5.783, 1.675, 5.901], [3.136, 2.977, 5.907], [8.313, 4.485, 12.604], [4.432, 2.27, 5.174], [1.89, 0.337, 13.68], [7.929, 3.869, 6.245], [3.22, 5.481, 10.211], [1.738, 10.481, 10.28], [6.676, 9.743, 7.858], [6.801, 7.912, 6.116], [5.627, 1.62, 7.536], [6.175, 0.134, 5.459], [4.281, 7.429, 13.251], [0.434, 5.36, 6.859], [0.163, 8.031, 6.166], [10.225, 8.509, 9.35], [0.65, 9.294, 10.419], [5.779, 4.41, 12.428], [1.843, 8.24, 13.203], [0.928, 6.899, 7.072], [2.892, 5.455, 8.649], [7.207, 5.324, 6.134], [4.585, 0.143, 11.186], [1.807, 4.276, 12.436], [2.504, 4.254, 10.973], [2.251, 5.618, 13.235], [10.019, 2.3, 19.522], [1.564, 0.066, 22.813], [10.308, 8.171, 24.823], [6.893, 5.957, 21.168], [6.843, 7.557, 18.278], [3.311, 1.482, 23.296], [3.292, 1.177, 17.025], [10.433, 1.231, 21.196], [6.813, 0.112, 24.768], [3.245, 1.247, 21.178], [10.309, 6.731, 23.3], [5.463, 9.055, 18.648], [6.48, 0.773, 17.445], [8.638, 5.238, 20.397], [5.06, 7.845, 23.009], [3.293, 9.227, 20.649], [1.511, 10.447, 20.706], [8.568, 0.776, 19.305], [5.061, 9.319, 24.398], [8.572, 5.317, 22.814], [3.31, 0.113, 24.769], [8.557, 7.843, 23.012], [3.426, 2.544, 19.579], [5.01, 8.593, 15.664], [4.172, 5.746, 15.144], [6.807, 8.171, 24.826], [5.06, 2.597, 23.006], [6.812, 5.362, 24.768], [5.061, 4.068, 24.397], [1.632, 5.266, 20.704], [10.225, 7.95, 17.156], [10.313, 5.362, 24.773], [3.311, 5.364, 24.771], [3.311, 8.173, 24.824], [8.572, 0.065, 22.814], [1.563, 5.316, 22.814], [10.313, 0.111, 24.771], [10.444, 7.801, 19.331], [2.584, 4.199, 18.53], [8.561, 2.594, 23.011], [3.438, 6.504, 21.155], [10.328, 9.149, 20.933], [1.111, 9.46, 18.888], [1.56, 7.844, 23.013], [8.43, 8.136, 19.452], [3.545, 7.777, 19.222], [3.309, 6.733, 23.298], [6.808, 6.732, 23.3], [1.561, 9.318, 24.399], [4.983, 4.228, 17.026], [7.475, 5.577, 18.547], [7.475, 3.074, 17.564], [5.065, 0.07, 22.813], [10.312, 2.921, 24.821], [8.561, 9.317, 24.398], [6.809, 2.923, 24.822], [1.563, 2.594, 23.009], [1.563, 4.067, 24.398], [8.397, 9.908, 20.805], [3.313, 2.922, 24.823], [6.636, 9.037, 21.07], [5.047, 5.206, 20.726], [6.81, 1.484, 23.298], [10.272, 6.459, 21.115], [7.636, 9.866, 14.455], [8.564, 4.068, 24.398], [5.103, 10.218, 20.764], [6.703, 1.132, 21.094], [6.794, 1.993, 19.151], [10.312, 1.481, 23.297], [5.062, 5.318, 22.812], [3.212, 3.965, 20.983], [5.148, 6.584, 19.246], [4.81, 1.011, 19.138], [3.285, 9.377, 17.855], [8.855, 5.129, 16.128], [10.331, 3.13, 17.663], [1.743, 6.852, 19.399], [6.815, 4.109, 14.897], [5.361, 3.452, 19.708], [3.242, 5.048, 16.943], [4.91, 10.459, 17.116], [5.28, 7.054, 14.833], [7.712, 8.844, 16.896], [6.758, 6.446, 13.845], [0.179, 3.918, 20.507], [9.376, 9.236, 16.183], [3.323, 6.755, 17.39], [10.24, 9.186, 14.423], [1.799, 10.481, 17.34], [6.91, 4.594, 16.779], [9.998, 5.756, 18.709], [6.317, 6.565, 16.48], [1.577, 1.416, 19.112], [8.26, 3.305, 20.041], [1.921, 9.445, 15.734], [10.323, 0.207, 16.88], [6.89, 1.694, 13.21], [6.289, 0.236, 13.801], [10.358, 4.854, 17.085], [1.491, 4.966, 16.091]]}, "structure_after_r2SCAN": {"cell_angstrom": [10.5, 10.5, 30.0], "elements": "O O O O O Si Si O Si Si Si Si O O O O O O Si O O O Si O Si Si O Si Si O O O O O O Si O O O O Si O O O O Si Si Si O O O Si Si Si O O O O O O O Si O O O Si O O Si Si O O Hf O O O Hf Hf O O O O Hf O O Hf O O Hf O Hf O O O Hf O O O O O Hf Hf O O O O O O O Hf O O O O O O O Hf Hf Hf Hf O O O O O Hf O O Hf Hf O O Hf Hf O O Hf Hf O Hf Hf O O O O O O O O O O Nb Nb Mo O O O Nb O O Nb Nb O O O O O O O Mo Nb O", "tags": "00011101110100101100001110110011101000110001010010101100001001111000111112211211212111211122221112222112222221121112112221112222221211211211122111111111111111111111111111111", "positions_angstrom": [[0.65, 7.372, 8.627], [7.923, 1.244, 8.856], [8.606, 9.774, 5.843], [2.215, 2.8, 13.2], [3.229, 9.854, 10.409], [8.124, 6.497, 9.909], [7.054, 9.508, 6.286], [6.969, 6.027, 10.941], [8.228, 2.796, 9.201], [6.224, 4.569, 10.848], [3.577, 5.791, 7.218], [1.743, 9.123, 14.139], [9.646, 9.429, 8.151], [1.666, 3.479, 5.291], [8.914, 7.888, 10.129], [0.365, 2.667, 7.389], [0.436, 4.397, 12.013], [3.385, 6.643, 11.058], [6.63, 6.561, 7.021], [2.725, 1.775, 6.912], [2.504, 6.864, 6.619], [7.392, 6.573, 8.466], [2.433, 1.296, 12.654], [1.491, 1.087, 11.359], [7.25, 4.232, 13.346], [6.426, 0.661, 8.593], [5.552, 0.546, 9.947], [9.586, 4.156, 11.186], [10.016, 9.482, 6.582], [9.395, 3.806, 5.518], [9.547, 2.885, 10.159], [9.287, 5.385, 10.156], [5.372, 9.462, 12.04], [0.58, 0.2, 6.4], [5.445, -0.193, 15.123], [1.262, 1.297, 7.402], [8.175, 3.65, 7.831], [7.003, 2.709, 5.592], [7.032, 3.409, 10.094], [4.943, 4.806, 9.948], [0.353, 3.848, 6.242], [1.536, 0.612, 8.831], [5.041, 6.431, 7.31], [3.988, 1.117, 12.17], [3.737, 4.37, 6.472], [3.249, 6.844, 12.671], [5.783, 1.675, 5.901], [3.136, 2.977, 5.907], [8.517, 4.013, 12.397], [4.432, 2.27, 5.174], [1.958, 0.175, 13.722], [7.929, 3.869, 6.245], [3.442, 5.295, 10.145], [1.712, 10.434, 10.256], [6.676, 9.743, 7.858], [6.801, 7.912, 6.116], [5.627, 1.62, 7.536], [6.175, 0.134, 5.459], [4.683, 7.021, 13.426], [0.434, 5.36, 6.859], [0.163, 8.031, 6.166], [10.199, 8.487, 9.347], [0.607, 9.274, 10.421], [5.944, 4.07, 12.373], [2.38, 8.155, 13.014], [0.928, 6.899, 7.072], [2.892, 5.455, 8.649], [7.207, 5.324, 6.134], [4.553, 0.004, 11.094], [1.982, 4.184, 12.382], [2.711, 4.098, 10.938], [2.53, 5.479, 13.2], [10.659, 1.207, 19.407], [2.231, -1.091, 22.689], [10.976, 7.014, 24.699], [7.552, 4.859, 21.028], [7.462, 6.56, 18.188], [3.979, 0.326, 23.172], [3.916, 0.394, 17.198], [11.035, 0.096, 21.074], [7.48, -1.044, 24.644], [3.924, 0.157, 21.023], [10.977, 5.574, 23.176], [6.074, 8.005, 18.626], [7.16, -0.31, 17.271], [9.305, 4.152, 20.272], [5.727, 6.689, 22.885], [3.964, 8.145, 20.563], [2.185, 9.348, 20.621], [9.192, -0.274, 19.171], [5.728, 8.162, 24.274], [9.239, 4.16, 22.69], [3.978, -1.044, 24.645], [9.225, 6.686, 22.888], [4.104, 1.461, 19.408], [5.624, 7.859, 15.856], [4.7, 4.988, 15.012], [7.474, 7.015, 24.702], [5.728, 1.44, 22.882], [7.479, 4.205, 24.644], [5.728, 2.912, 24.273], [2.301, 4.149, 20.557], [11.027, 6.908, 17.02], [10.981, 4.205, 24.649], [3.978, 4.207, 24.647], [3.979, 7.016, 24.7], [9.239, -1.091, 22.69], [2.23, 4.159, 22.69], [10.98, -1.046, 24.647], [11.119, 6.728, 19.233], [3.2, 3.226, 18.435], [9.228, 1.438, 22.887], [4.089, 5.396, 21.038], [11.002, 8.037, 20.847], [1.817, 8.377, 18.83], [2.227, 6.687, 22.889], [9.121, 7.131, 19.27], [4.175, 6.738, 19.104], [3.976, 5.577, 23.174], [7.476, 5.576, 23.176], [2.228, 8.162, 24.275], [5.525, 3.275, 16.822], [8.084, 4.568, 18.38], [7.94, 2.08, 17.351], [5.733, -1.087, 22.689], [10.98, 1.765, 24.696], [9.228, 8.161, 24.274], [7.476, 1.766, 24.698], [2.231, 1.437, 22.885], [2.23, 2.911, 24.274], [9.09, 8.846, 20.677], [3.98, 1.765, 24.699], [7.35, 7.948, 20.962], [5.693, 4.123, 20.588], [7.477, 0.328, 23.174], [10.918, 5.357, 20.985], [7.505, 8.717, 13.856], [9.232, 2.911, 24.274], [5.803, 9.116, 20.628], [7.37, 0.043, 20.966], [7.46, 0.94, 18.99], [10.98, 0.324, 23.173], [5.729, 4.162, 22.688], [3.868, 2.863, 20.836], [5.766, 5.527, 19.127], [5.532, -0.049, 19.021], [3.907, 8.453, 17.741], [9.426, 4.069, 15.985], [10.908, 2.054, 17.538], [2.397, 5.769, 19.316], [7.243, 3.396, 14.7], [6.006, 2.393, 19.539], [3.82, 4.078, 16.831], [5.518, 9.55, 16.982], [5.751, 6.365, 14.867], [8.412, 7.792, 16.733], [7.175, 5.838, 13.828], [0.79, 2.84, 20.376], [10.104, 8.266, 16.242], [3.889, 5.803, 17.27], [10.713, 8.66, 14.435], [2.449, 9.609, 17.374], [7.484, 3.671, 16.629], [10.617, 4.702, 18.561], [6.818, 5.654, 16.423], [2.177, 0.38, 19.073], [8.891, 2.249, 19.842], [2.52, 8.99, 15.56], [10.939, -0.779, 17.089], [7.3, 0.881, 13.159], [6.377, -0.509, 13.562], [10.936, 3.771, 16.95], [2.065, 3.951, 15.984]]}, "run_times": ["melt and quench of 2 cells with the learned potential PET-MAD, 64 runs (173 atoms): 2,499 to 8,274 s each on 4 vCPUs (AMD EPYC, Intel Xeon).", "r²SCAN relaxation, 127 runs (173 atoms): 129 to 1,338 s each on 16 vCPUs (AMD EPYC, Intel Xeon).", "HSE06 single point, 4 runs (173 atoms): 445 to 1,099 s each on 16 vCPUs (AMD EPYC, Intel Xeon)."]}